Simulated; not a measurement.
{"formula": "Zr2N", "space_group": "I4_1/amd", "property": "relaxed structure and formation energy", "method": {"name": "r²SCAN", "program": "dft", "known_error": "On compounds other than oxides and halides in our tests, it missed measured formation enthalpies by 0.06 eV per atom and volumes by 1.6% on average. Its competing phases and elements may have used any of our builds. Put on one zero, their energies agreed within 0.13 meV per atom in nine of ten, but about one magnetic run in fifty ended in another state."}, "notes": ["A learned potential took the relaxation's first steps, and DFT finished it. No distortion of lower symmetry was looked for, except any that an order of spins or orbitals brings, so the crystal may be unstable against one.", "The hull is built from a list of measured and predicted phases of these elements, in the same method. Most of those were relaxed by a learned potential and then loosely by DFT, which in a few left the potential's cell as it was.", "In our tests the cohesive energies of 22 transition metals missed by 0.4 eV per atom on average, and a compound carries its elements' errors in proportion.", "The states at the Fermi level are averaged over about 0.1 eV.", "The formation energy is relative to ω-Zr (lower in r²SCAN than its usual form) and N₂ molecules."], "values": {"formation_energy_eV_per_atom": -1.375, "energy_above_hull_meV_per_atom": 5, "cohesive_energy_eV_per_atom": 6.76, "band_gap_eV": 0.0, "states_at_fermi_level_per_eV_per_atom": 0.41, "unenhanced_sommerfeld_coefficient_mJ_per_K2_per_mol_of_atoms": 0.97, "density_g_per_cm3": 6.62, "volume_Å3_per_atom": 16.42, "magnetic_order": "none", "dimensions_of_bonding": 3, "is_polar": false, "nearest_neighbours_Å": {"Zr–N": 2.24}, "neighbours": {"Zr": "3 N (1 at 2.24 and 2 at 2.27 Å) and 12 Zr at 3.07 to 3.56 Å", "N": "6 Zr (2 at 2.24 and 4 at 2.27 Å) [NZr₆ octahedron, angles 86 to 94°]"}, "lowest_mixture_of_other_formulas": [{"formula": "Zr5N2", "space_group": "C2/c", "share_of_atoms": 0.667, "formation_energy_eV_per_atom": -1.166, "structure_is_from": "Alexandria"}, {"formula": "Zr4N3", "space_group": "C2/m", "share_of_atoms": 0.333, "formation_energy_eV_per_atom": -1.706, "structure_is_from": "OQMD"}], "energy_above_that_mixture_meV_per_atom": -29}, "structure": {"origin_choice": 2, "cell": {"a": 4.522, "c": 9.634}, "sites": [["Zr", "8e", 0, 0.25, 0.1075], ["N", "4a", 0, 0.75, 0.125]], "relaxed_in": "r²SCAN", "before_relaxation": {"source": "a calculated one from the Alexandria database", "space_group": "I4_1/amd", "origin_choice": 2, "cell": {"a": 4.552, "c": 9.643}, "sites": [["Zr", "8e", 0, 0.25, 0.108], ["N", "4a", 0, 0.75, 0.125]]}}, "notes_on_the_results": {"notes": ["Through its 3 N, Zr shares edges with 2 Zr, and corners with 11 Zr (Zr–N–Zr 90 to 180°).", "The crystal lies 5 meV per atom above another structure of this formula, one from the Materials Project in space group P4_2/mnm. That structure has a formation energy of −1.380 eV per atom and 16.1 Å³ per atom, and is listed with 6 atoms in its primitive cell. On its own mesh of k-points, that structure's gap is zero in r²SCAN.", "The relaxed crystal is itself among the listed phases, one built by analogy with a form of Ti₂N.", "No lower state came from starting with parallel spins."]}, "run_times": {"relaxation_and_ground_state": ["The learned potential PET-MAD, first guess at the structure, which DFT may not use (6 atoms): 15 s on 4 vCPUs (AMD EPYC).", "r²SCAN single point, 5 runs (6 atoms): from 5 s (400 k-points, light settings) to 8 s (400 k-points, spin-polarised, light settings) on 4 vCPUs (AMD EPYC), summing to 33 s.", "r²SCAN relaxation (6 atoms, 400 k-points, 5 steps): 11 s on 4 vCPUs (AMD EPYC).", "r²SCAN relaxation (6 atoms, 864 k-points, 4 steps): 6 s on 16 vCPUs (AMD EPYC).", "r²SCAN single point with band energies (6 atoms, 432 k-points, bands at 199 k-points): 13 s on 4 vCPUs (AMD EPYC).", "Together these used 6.4 vCPU-minutes."]}}